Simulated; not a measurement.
{"formula": "BaLaAgTeSe2", "space_group": "Cmcm", "property": "spin–orbit splittings at the band edges", "method": {"name": "r²SCAN with spin–orbit coupling", "program": "dft", "known_error": "In our tests on 11 semiconductors with no atom heavier than tellurium, r²SCAN's split-off energies were typically 5% under the measured ones (in Carrier and Wei, arXiv:cond-mat/0403409), while its gaps are usually too narrow, and its spin splittings have had only one test against measurement (Sakano et al., arXiv:1205.3005)."}, "notes": ["The bands, and so the gap, were made self-consistent with spin–orbit coupling, with no atom moved.", "The crystal has an inversion, which with time reversal keeps every level twofold, so no band's spins are split.", "Coordinates of k are in the reciprocal axes of the conventional cell.", "The remaining notes are on the crystal's structure and ground state.", "r²SCAN+rVV10 puts Cu's and Ag's filled d levels too high, so such a compound's gap is typically 0.6 to 1.1 eV too narrow, and can close.", "With spin–orbit coupling a gap in r²SCAN+rVV10 is usually too narrow, so it needn't be nearer the real one than the gap without."], "caution": "Some of these results are doubtful; see the notes after them.", "values": {"r²SCAN_gap_without_the_coupling_eV": 1.61, "r²SCAN_gap_with_the_coupling_eV": 1.5, "valence_top_at": "Γ", "conduction_bottom_at": "zone-boundary point k = (0, 1, 0)", "valence_spin_splitting_meV": 0, "valence_spin_splitting_coefficient_α_eV_Å": 0, "conduction_spin_splitting_meV": 0, "conduction_spin_splitting_coefficient_α_eV_Å": 0}, "structure": {"cell": {"a": 4.412, "b": 14.653, "c": 11.638}, "sites": [["Ag", "4c", 0, 0.4765, 0.25], ["Ba", "4c", 0, 0.7719, 0.25], ["La", "4a", 0, 0, 0], ["Te", "4c", 0, 0.0933, 0.25], ["Se", "8f", 0, 0.3677, 0.0677]], "relaxed_in": "r²SCAN+rVV10", "starting_structure": "a calculated one from the Open Quantum Materials Database"}, "ground_state": {"method": "r²SCAN+rVV10", "program": "dft", "energy_above_hull_meV_per_atom": 40, "magnetic_order": "none"}, "notes_on_the_results": {"notes": ["Without the coupling, the valence edge at Γ has three levels within 337 meV. With it, the second pair of levels there lies 196 meV lower than the first, and the third 600 meV lower. The closest fit to one threefold level has a split-off energy of 436 meV. That doesn't count as a value, since levels so far apart may be unrelated, and fit by chance.", "Without the coupling, the conduction edge isn't a threefold level that lies clear of the other bands, so it gets no split-off energy."]}, "run_times": {"this_property": ["r²SCAN single point, 2 runs (12 atoms): 14 s (24 k-points) and 27 s (120 k-points) on 4 vCPUs (AMD EPYC).", "r²SCAN single point with band energies (12 atoms, 24 k-points, bands at 56 k-points): 12 s on 16 vCPUs (AMD EPYC).", "r²SCAN single point with band energies (12 atoms, 24 k-points, bands at 8 k-points): 17 s on 4 vCPUs (AMD EPYC).", "r²SCAN+SOC single point with band energies (12 atoms, 24 k-points, with a search for the band edges over many further k-points): 33 s on 16 vCPUs (AMD EPYC).", "Together these used 16 vCPU-minutes."]}}